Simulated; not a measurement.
{"formula": "Mg3Ru2ZnSn3", "space_group": "P-62m", "property": "Bader charges", "method": {"name": "r²SCAN, with Bader's analysis of the density", "program": "our DFT code", "known_error": "In our tests on over 100 crystals, our DFT code's and VASP's mean charges of an element differed by 0.01 e in the median, and by about 0.3 e at most, in perchlorates, where our DFT code's match a calculation with all the electrons."}, "notes": ["A Bader charge is not an oxidation state: in a salt it's usually smaller, and in an alloy it also counts how the atoms share the space.", "Our own script averages the atoms' charges, and gives any maximum of the density on a bond between two like atoms of a non-metal or metalloid to those atoms.", "Electrons between the atoms, as in an electride, count as an atom's unless the density has a maximum there.", "The values leave out spin–orbit coupling."], "structure": {"cell": {"a": 7.458, "c": 3.332}, "sites": [["Mg", "3f", 0.2784, 0, 0], ["Ru", "2c", "1/3", "2/3", 0], ["Zn", "1b", 0, 0, 0.5], ["Sn", "3g", 0.615, 0, 0.5]], "relaxed_in": "r²SCAN", "starting_structure": "a calculated one from the Alexandria database"}, "values": {"mean_charges_e": {"Mg": 1.56, "Ru": -1.23, "Zn": -1.45, "Sn": -0.26}, "mean_basin_volumes_Å3": {"Mg": 5.9, "Ru": 23.3, "Zn": 24.4, "Sn": 23.9}}, "ground_state": {"method": "r²SCAN", "program": "our DFT code", "energy_above_hull_meV_per_atom": 127, "magnetic_order": "none"}, "run_times": {"this_property": ["Our DFT code, r²SCAN single point with Bader charges (9 atoms, 735 k-points): 62 s on 4 vCPUs (Intel Xeon)."]}}